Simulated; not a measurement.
{"formula": "BaMgSiS4", "space_group": "P2_1/m", "property": "Seebeck coefficient against doping and temperature", "of": {"carriers": "electrons"}, "method": {"name": "Boltzmann equation at a constant relaxation time, on HSE06's bands with spin–orbit coupling, as our own script fitted them to its levels and r²SCAN's", "program": "The DFT code and BoltzTraP2 26.3.1", "known_error": "In our only tests with gaps over 1 eV in r²SCAN, on three oxides and TiCoSb, whose gaps reach 2.2 eV, it fell short of all 14 measured coefficients, typically by a third. Our checks add no k-points between the lines that a note describes, so a value can occasionally be off by several times what they show, above all where many bands cross near an edge, as in a supercell."}, "notes": ["Each mass is that of one parabolic band with as many electrons and the same conductivity or Seebeck coefficient.", "The values without an axis are for grains of all orientations side by side. In so low a symmetry the axes are the conductivity's principal ones, which are found anew at each doping and temperature.", "While one sign of carrier conducts, the coefficient depends on how the relaxation time changes with energy, and not on its length. The second set of values has scattering in proportion to the density of states, which in doped crystals missed measurements by more, nearly always falling short, and sometimes had the wrong sign.", "The highest power factor is sought among the dopings of 10¹⁷ to 10²¹ per cm³ that give the coefficient the carriers' own sign, and leave the Fermi level within 0.5 eV of the gap.", "Doping only moves the Fermi level in the static crystal's bands, which is crude at 10²¹ per cm³. Phonon drag and polarons are left out, and whether the crystal can be so doped or so heated isn't calculated.", "The remaining notes are on the crystal's structure and ground state.", "The gap in r²SCAN is typically 20 to 30% too narrow, by our tests."], "structure": {"cell": {"a": 6.072, "b": 6.831, "c": 8.38, "beta": 106.27}, "sites": [["Ba", "2e", 0.2471, 0.25, 0.067], ["Mg", "2e", 0.1663, 0.25, 0.5163], ["Si", "2e", 0.7777, 0.25, 0.684], ["S", "2e", 0.5357, 0.25, 0.4515], ["S", "2e", 0.6594, 0.25, 0.8971], ["S", "4f", 0.0191, 0.0123, 0.7105]], "relaxed_in": "r²SCAN", "starting_structure": "a calculated one from the Alexandria database"}, "values": {"net_doping_per_cm3": [1e+18, 1e+19, 1e+20, 1e+21], "seebeck_coefficient_microvolt_per_K": {"300 K": [-602, -405, -221, -78], "600 K": [-701, -503, -308, -125], "900 K": [-746, -548, -351, -160]}, "seebeck_coefficient_with_scattering_by_density_of_states_microvolt_per_K": {"300 K": [-517, -321, -144, -67], "600 K": [-642, -444, -254, -104], "900 K": [-703, -505, -310, -132]}, "seebeck_coefficient_by_axis_microvolt_per_K": {"best conducting": {"300 K": [-603, -406, -222, -76], "600 K": [-704, -506, -311, -132], "900 K": [-753, -554, -357, -168]}, "second": {"300 K": [-606, -409, -226, -79], "600 K": [-698, -500, -304, -114], "900 K": [-733, -535, -337, -140]}, "third": {"300 K": [-583, -387, -207, -83], "600 K": [-701, -503, -310, -138], "900 K": [-766, -568, -372, -191]}}, "conductivity_over_relaxation_time_1e18_per_ohm_m_s": {"300 K": [0.023, 0.23, 2.2, 18], "600 K": [0.019, 0.19, 1.9, 17], "900 K": [0.017, 0.17, 1.7, 15]}, "conductivity_over_relaxation_time_by_axis_1e18_per_ohm_m_s": {"best conducting": {"300 K": [0.031, 0.31, 2.9, 24], "600 K": [0.025, 0.25, 2.5, 22], "900 K": [0.023, 0.23, 2.3, 21]}, "second": {"300 K": [0.03, 0.3, 2.8, 23], "600 K": [0.025, 0.25, 2.4, 21], "900 K": [0.021, 0.21, 2.1, 18]}, "third": {"300 K": [0.0092, 0.091, 0.82, 6.0], "600 K": [0.0069, 0.069, 0.67, 5.9], "900 K": [0.0064, 0.064, 0.64, 6.1]}}, "fermi_level_above_the_conduction_band_bottom_eV": {"300 K": [-0.11, -0.05, 0.02, 0.13], "600 K": [-0.29, -0.17, -0.05, 0.11], "900 K": [-0.49, -0.31, -0.13, 0.09]}, "conductivity_mass_in_electron_masses": {"300 K": [1.2, 1.2, 1.3, 1.6], "600 K": [1.5, 1.5, 1.5, 1.7], "900 K": [1.7, 1.7, 1.7, 1.8]}, "seebeck_mass_in_electron_masses": {"300 K": [2.3, 2.3, 2.5, 2.7], "600 K": [2.5, 2.5, 2.5, 2.4], "900 K": [2.4, 2.4, 2.4, 2.2]}, "highest_power_factor_over_relaxation_time_1e10_W_per_m_K2_s": {"300 K": 14, "600 K": 28, "900 K": 39}, "doping_at_that_power_factor_per_cm3": {"300 K": 4e+20, "600 K": 6e+20, "900 K": 9e+20}, "seebeck_coefficient_at_that_power_factor_microvolt_per_K": {"300 K": -130, "600 K": -166, "900 K": -172}, "gap_of_these_bands_eV": 3.51}, "ground_state": {"method": "r²SCAN", "program": "dft", "energy_above_hull_meV_per_atom": 78, "magnetic_order": "none"}, "notes_on_the_results": {"notes": ["The bands are r²SCAN's, corrected by a fit to HSE06's own levels at 44 k-points. Near the edges the fit misses a point that is left out of it by about 3 meV, on average.", "The bands have a gap of 3.51 eV, against a gap of 2.98 eV in r²SCAN with spin–orbit coupling.", "Within 0.3 eV of their bottom, the conduction bands have minima at a point near k = (0.2, 0, 0.37) (2 valleys), at the zone-boundary point k = (0.5, 0, 0) (one valley, 0.15 eV higher) and at the zone-boundary point k = (0, 0, 0.5) (one valley, 0.29 eV higher). Here k is in the reciprocal axes of the conventional cell. Valleys with a barrier of under 15 meV between them count as one. Where two bands cross, the interpolation can make the crossing look like a valley.", "The sums count the calculated bands' states within 1.2 eV of the band edges, with BoltzTraP2's limit on the Fermi function's argument (fd._FD_XMAX) set to 60. For the second set, our script finds the mean squared velocity at each energy in bins of 0.005 meV, on up to eight randomly shifted k-meshes.", "BoltzTraP2 interpolated the bands from 607 k-points that symmetry leaves distinct, and misses further points near the edges by about 1 meV. The crystal's lattice planes lie up to 8.0 Å apart, so each k-point near a band edge was put on a line of 16 across the zone, at right angles to those planes. As a check, the sums were repeated with lines of half as many, and with a Fourier series that is smoother from one line to the next, each time with other random shifts. That changes the given tables of Seebeck coefficients and conductivities by 2% or less, with a coefficient's size taken as at least 86 μV/K and at most 500."]}, "run_times": {"this_property": ["r²SCAN+SOC single point with band energies, 7 runs (14 atoms, 30 k-points): from 16 s (bands at 6 k-points) to 76 s (bands at 101 k-points) on 16 vCPUs (Intel Xeon), summing to 4.3 min.", "Gaussian-process model of a hybrid's correction to the bands, 3 runs: 2 to 4 s each on 4 vCPUs (Intel Xeon), summing to 8 s.", "HSE06+SOC single point with band energies, 2 runs (14 atoms, 12 k-points, light settings): 2.2 min (bands at 17 k-points) and 3.9 min (bands at 21 k-points) on 16 vCPUs (Intel Xeon).", "r²SCAN+SOC single point with band energies, 3 runs (14 atoms, 30 k-points): from 46 s to 94 s (both of those: bands at 117 k-points) on 16 vCPUs (Intel Xeon), summing to 3.2 min.", "BoltzTraP2, band interpolation and Boltzmann transport, 3 runs (14 atoms, 12 bands): from 15 s (607 irreducible k-points) to 20 s (359 irreducible k-points) on 4 vCPUs (AMD EPYC), summing to 54 s.", "BoltzTraP2, band interpolation and search for valleys (14 atoms, 12 bands, 261 irreducible k-points): 2 s on 4 vCPUs (AMD EPYC).", "Together these used 3.7 vCPU-hours."]}}